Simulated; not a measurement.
{"formula": "BaAuScTe2Se", "space_group": "Cmcm", "property": "orbital make-up of the electronic states", "method": {"name": "r²SCAN+rVV10, with Löwdin's projections of the states", "program": "our DFT code", "known_error": "In our tests on 61 crystals, our DFT code and VASP agreed within 0.05 eV on a centre and 1 point on a share nine times in ten, but another choice of orbitals often changes a share by 10 to 60% of itself, and typically moves a centre by 0.1 eV, or by 0.3 for an early metal's d and 0.7 for a metal's p."}, "notes": ["Our DFT code projects the states on free atoms' orbitals, made orthogonal by Löwdin's method, and our own script averages over energy, so counts and shares are approximate.", "A shell's centre is the mean energy of the middle 80% of its filled states, over all its element's atoms, and its marks are the means around their 10% and 90% points. Its count includes its share of the bonds, so a formally empty shell has one too.", "Energies are from the valence-band top, and states are counted down to −12 eV, or −17 for Ba 5p, Sc 3d, Te 5s, Te 5p and Se 4p. A shell may have gaps between its marks, so its centre is a mean and needn't be a level. Weight in a distant band can pull a mark far out, and the centre too.", "The shares of the highest filled and the lowest empty state are means over any states that are degenerate with them. Those within 0.3 eV can differ, since a flatter band nearby can outweigh that state.", "The rest of the states lies in shells that aren't named, such as most elements' outer s, or in no orbital, as between the atoms. Most metals' empty p shells aren't projected on, so their neighbours' counts and shares take in part of that weight.", "The empty d shell of Ba is projected on for the shares, and not for the counts.", "The d shells of Ba and Sc are wide enough to take in part of the neighbours' states, so their weight in the filled states can be too high.", "These states are calculated without spin–orbit coupling, which would split Au 5d, Ba 5p, Se 4p and Te 5p.", "The remaining notes are on the crystal's structure and ground state.", "Without spin–orbit coupling, a narrow gap in r²SCAN+rVV10 of a compound of Sb, Te, Hg or Tl can be too wide as well as too narrow.", "With spin–orbit coupling a gap in r²SCAN+rVV10 is usually too narrow, so it needn't be nearer the real one than the gap without."], "structure": {"cell": {"a": 4.304, "b": 14.514, "c": 10.797}, "sites": [["Ba", "4c", 0, 0.2558, 0.25], ["Au", "4c", 0, 0.5339, 0.25], ["Sc", "4a", 0, 0, 0], ["Te", "8f", 0, 0.3625, 0.5425], ["Se", "4c", 0, 0.9284, 0.25]], "relaxed_in": "r²SCAN+rVV10", "starting_structure": "a calculated one from the Open Quantum Materials Database"}, "values": {"filled_shells": {"Ba 5p": {"electrons_per_atom": 6.0, "centre_eV": -13.73, "lower_mark_eV": -14.2, "upper_mark_eV": -12.8}, "Au 5d": {"electrons_per_atom": 9.7, "centre_eV": -4.34, "lower_mark_eV": -5.4, "upper_mark_eV": -1.8}, "Sc 3d": {"electrons_per_atom": 1.7, "centre_eV": -2.7, "lower_mark_eV": null, "upper_mark_eV": -1.2}, "Te 5s": {"electrons_per_atom": 1.8, "centre_eV": -11.29, "lower_mark_eV": -11.9, "upper_mark_eV": -9.0}, "Te 5p": {"electrons_per_atom": 4.9, "centre_eV": -2.75, "lower_mark_eV": -5.0, "upper_mark_eV": -1.1}, "Se 4p": {"electrons_per_atom": 5.0, "centre_eV": -3.35, "lower_mark_eV": -5.5, "upper_mark_eV": -1.1}}, "shares_within_0.3_eV_of_the_valence_band_top_percent": {"Te 5p": 44, "Se 4p": 33, "Au 5d": 16, "Sc 3d": 3, "Ba 5d": 2, "the rest": 2}, "shares_within_0.3_eV_of_the_conduction_band_bottom_percent": {"Sc 3d": 71, "Ba 5d": 13, "Te 5p": 5, "Au 5d": 2, "Se 4p": 2, "the rest": 7}, "shares_of_the_highest_filled_state_percent": {"Te 5p": 47, "Se 4p": 35, "Au 5d": 16, "Ba 5d": 1, "the rest": 1}, "shares_of_the_lowest_empty_state_percent": {"Sc 3d": 63, "Ba 5d": 20, "Au 5d": 4, "Te 5p": 2, "Se 4p": 2, "the rest": 9}}, "ground_state": {"method": "r²SCAN+rVV10", "program": "our DFT code", "energy_above_hull_meV_per_atom": 84, "magnetic_order": "none"}, "notes_on_the_results": {"notes": ["Part of Sc 3d lies far down, among the s bands, which pull its lower mark down to −7.4 eV, so that isn't given as a value.", "The highest energy at which Ba 5p holds most of the states is −13.52 eV, and the next band begins 0.15 eV above that."]}, "run_times": {"this_property": ["Our DFT code, r²SCAN+rVV10 single point with density of states, 2 runs (12 atoms, 147 k-points, 1,176-point k-mesh for the density of states): 56 to 61 s each on 16 vCPUs (AMD EPYC).", "Of these, the runs added for the analysis of the shells (methods run: r²SCAN+rVV10) used 16 vCPU-minutes.", "Of these, the runs added for the analysis of the band edges (methods run: r²SCAN+rVV10) used 15 vCPU-minutes.", "A calculation may also rest on runs that weren't added for it."]}}